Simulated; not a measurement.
{"formula": "CaSiO3", "space_group": "C2/c", "property": "spin–orbit splittings at the band edges", "method": {"name": "r²SCAN with spin–orbit coupling", "program": "dft", "known_error": "In our tests on 11 semiconductors with no atom heavier than tellurium, r²SCAN's split-off energies were typically 5% under the measured ones (in Carrier and Wei, arXiv:cond-mat/0403409), while its gaps are usually too narrow, and its spin splittings have had only one test against measurement (Sakano et al., arXiv:1205.3005)."}, "notes": ["The bands, and so the gap, were made self-consistent with spin–orbit coupling, with no atom moved.", "The crystal has an inversion, which with time reversal keeps every level twofold, so no band's spins are split.", "The remaining notes are on the crystal's structure and ground state.", "A crystal with this formula and space group has been made, but this one began from another, predicted structure, and needn't have the same arrangement of atoms.", "The gap in r²SCAN is typically 20 to 30% too narrow, by our tests."], "caution": "The crystal's structure or ground state is in some doubt; see the notes after the results.", "structure": {"cell": {"a": 10.131, "b": 9.532, "c": 5.335, "beta": 104.09}, "sites": [["Ca", "4e", 0, 0.0974, 0.25], ["Ca", "4e", 0, 0.6941, 0.25], ["Si", "8f", 0.2118, 0.4098, 0.2503], ["O", "8f", 0.1254, 0.0996, 0.671], ["O", "8f", 0.1319, 0.2686, 0.1594], ["O", "8f", 0.1565, 0.4807, 0.4955]], "relaxed_in": "r²SCAN", "starting_structure": "a calculated one from the Alexandria database"}, "values": {"r²SCAN_gap_without_the_coupling_eV": 5.53, "r²SCAN_gap_with_the_coupling_eV": 5.53, "valence_top_at": "Γ", "conduction_bottom_at": "Γ", "valence_spin_splitting_meV": 0, "valence_spin_splitting_coefficient_α_eV_Å": 0, "conduction_spin_splitting_meV": 0, "conduction_spin_splitting_coefficient_α_eV_Å": 0}, "ground_state": {"method": "r²SCAN", "program": "dft", "energy_above_hull_meV_per_atom": 41, "magnetic_order": "none"}, "notes_on_the_results": {"notes": ["Without the coupling, neither edge is a threefold level that lies clear of the other bands, so no split-off energy is given.", "The remaining notes are on the crystal's structure and ground state.", "The crystal lies 41 meV per atom above another structure of this formula, a measured one (COD 9005777) in space group P-1."]}, "run_times": {"this_property": ["r²SCAN+SOC single point with band energies (20 atoms, 40 k-points, with a search for the band edges over many further k-points): 18 s on 16 vCPUs (AMD EPYC)."]}}